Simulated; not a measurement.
{"formula": "MgZnSe2", "space_group": "Pnma", "property": "lattice thermal conductivity", "of": {"temperature_K": 300}, "method": {"name": "the phonons' Boltzmann equation by relaxation times, with three-phonon and isotope scattering, and wave-like tunnelling between branches, on forces from r²SCAN+rVV10", "program": "The DFT code and phono3py 4.13, with our own scripts for the force constants", "known_error": "In our tests near 300 K, some in PBEsol, crystals that were too anharmonic for this method or had imaginary modes came out at 0.3 to 4 times the measured value."}, "notes": ["Mg and Zn are ordered here on sites with like surroundings, over which a real sample may mix them at random. The conductivity is the ordered model's. Scattering by disorder is left out, so the disordered alloy's may be several times lower, above all where it mixes unlike masses.", "An element's sites are numbered in the order in which the structure lists them.", "Wavevectors q are in the reciprocal axes of the conventional cell.", "The remaining notes are on the crystal's structure and ground state.", "The gap in r²SCAN+rVV10 is typically 20 to 30% too narrow, by our tests."], "caution": "Some of these results are doubtful; see the notes after them.", "values": {"conductivity_W_per_m_K": null}, "structure": {"cell": {"a": 10.282, "b": 4.124, "c": 10.606}, "sites": [["Mg", "4c", 0.0415, 0.25, 0.1271], ["Zn", "4c", 0.116, 0.25, 0.5494], ["Se", "4c", 0.3486, 0.25, 0.535], ["Se", "4c", 0.475, 0.25, 0.1433]], "relaxed_in": "r²SCAN+rVV10", "starting_structure": "a calculated one from the Alexandria database"}, "ground_state": {"method": "r²SCAN+rVV10", "program": "dft", "energy_above_hull_meV_per_atom": 148, "magnetic_order": "none"}, "notes_on_the_results": {"notes": ["The conductivity isn't settled, since the fitted force constants give imaginary phonons, among them one of 3i cm⁻¹ at q = (0, 0, 1/6) (in the Brillouin zone of Pnma), moving the atoms mostly along a, with 64% of its kinetic energy on Se (33% on Se1 and 32% on Se2) and 26% on Zn, which may be the fit's error or a real instability.", "With the imaginary modes simply left out, phono3py gives 3.9 W/(m K) at 300 K, as a mean over directions, with principal values from 2.1 to 5.4. That is by relaxation times and tunnelling, and without four-phonon scattering. It may be far off, and counts as no value. In our test in DFT, five real crystals with modes of up to 110i cm⁻¹ came out at 0.3 to 1.9 times their measured conductivities.", "A separate calculation of its harmonic spectrum, by frozen waves, found no imaginary mode at its own wavevectors.", "The remaining notes are on the crystal's structure and ground state.", "Another structure of this formula, one from Alexandria in space group Pna2_1, lies 124 meV per atom below the crystal."]}, "run_times": {"this_property": ["Drawing of randomly displaced supercells: 1 s on 4 vCPUs (AMD EPYC).", "r²SCAN+rVV10 single point, 90 runs: from 13 s (64 atoms, 4 k-points) to 72 s (80 atoms, 18 k-points) on 16 vCPUs, summing to 36 min.", "r²SCAN DFPT permittivity and Born charges with their ground state (16 atoms, 32 k-points, further k-points of its own for the field's response): 46 s on 16 vCPUs (AMD EPYC).", "phono3py, harmonic phonons, after a fit of force constants to given forces (16 atoms, 525 q-points): 36 s on 16 vCPUs (AMD EPYC).", "phono3py, phonon Boltzmann transport by relaxation times with three-phonon scattering, after a fit of force constants to given forces (16 atoms, 525 q-points): 2.6 min on 16 vCPUs (AMD EPYC).", "Together these used 11 vCPU-hours."]}}